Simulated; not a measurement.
{"formula": "V4(P4O13)(PO4)(P2O7)", "space_group": "P-1", "property": "band gap", "method": {"name": "HSE06, without phonons or spin–orbit coupling", "program": "dft", "known_error": "In our tests on seven magnetic oxides of Ti or V, HSE06's gap was 0.9 to 2.2 eV wider than the measured one."}, "notes": ["HSE06 can hold up moments and open a false gap in a compound that is really a metal, as many with one d electron or a mixed valence are.", "Coordinates of k are in the reciprocal axes of the conventional cell.", "The remaining notes are on the crystal's structure and ground state.", "r²SCAN+U can choose the wrong magnetic order, or give one to a crystal that really has none."], "caution": "The crystal's structure or ground state is in some doubt; see the notes after the results.", "structure": {"cell": {"a": 10.077, "b": 10.265, "c": 10.692, "alpha": 109.04, "beta": 111.67, "gamma": 104.75}, "sites": [["V", "2i", 0, 0.3942, 0.2416], ["V", "2i", 0.0135, 0.1608, 0.3872], ["V", "2i", 0.4869, 0.3303, 0.9123], ["V", "2i", 0.4972, 0.1101, 0.4227], ["P", "2i", 0.2295, 0.6746, 0.6126], ["P", "2i", 0.2389, 0.4678, 0.7432], ["P", "2i", 0.2485, 0.1113, 0.9762], ["P", "2i", 0.2528, 0.0432, 0.5534], ["P", "2i", 0.2732, 0.2808, 0.2709], ["P", "2i", 0.3045, 0.5602, 0.2405], ["P", "2i", 0.3101, 0.8803, 0.0627], ["O", "2i", 0.1056, 0.0026, 0.827], ["O", "2i", 0.1145, 0.7107, 0.6686], ["O", "2i", 0.1254, 0.4857, 0.1735], ["O", "2i", 0.1309, 0.5086, 0.8029], ["O", "2i", 0.1324, 0.778, 0.9451], ["O", "2i", 0.138, 0.2853, 0.3033], ["O", "2i", 0.1344, 0.5552, 0.4454], ["O", "2i", 0.138, 0.9167, 0.5554], ["O", "2i", 0.1521, 0.3227, 0.5996], ["O", "2i", 0.1614, 0.0759, 0.4263], ["O", "2i", 0.1873, 0.1624, 0.0953], ["O", "2i", 0.3126, 0.6004, 0.7084], ["O", "2i", 0.3362, 0.9387, 0.2228], ["O", "2i", 0.3479, 0.1842, 0.7081], ["O", "2i", 0.3504, 0.0268, 0.0331], ["O", "2i", 0.3474, 0.5682, 0.1229], ["O", "2i", 0.3517, 0.2543, 0.9906], ["O", "2i", 0.361, 0.8138, 0.6523], ["O", "2i", 0.365, 0.4421, 0.2914], ["O", "2i", 0.3753, 0.998, 0.5129], ["O", "2i", 0.3819, 0.4794, 0.8725], ["O", "2i", 0.3813, 0.7086, 0.3814], ["O", "2i", 0.3863, 0.2398, 0.3651], ["O", "2i", 0.4109, 0.8046, 0.032]], "relaxed_in": "r²SCAN+U (U = 1 eV on V)", "starting_structure": "a calculated one from the Materials Project"}, "values": {"band_gap_eV": 1.51, "gap_type": "direct", "valence_top_at": "zone-boundary point k = (0.5, 0, 0)", "conduction_bottom_at": "zone-boundary point k = (0.5, 0, 0)", "least_direct_gap_eV": 1.51, "sizes_of_the_largest_moments_within_atomic_spheres_μB": {"V": 1.53}}, "ground_state": {"method": "r²SCAN+U", "program": "dft", "energy_above_hull_meV_per_atom": 8, "band_gap_eV": 0.29, "magnetic_order": "ferromagnetic", "kind_of_order_is_decided_in_this_method": false}, "notes_on_the_results": {"notes": ["Both edges belong to the majority spin.", "The valence bands are as high at the zone-boundary point k = (0.5, −0.5, 0), to within 0.01 eV.", "The conduction bands are as low at the zone-boundary point k = (0, 0.5, 0), to within 0.01 eV.", "The remaining notes are on the crystal's structure and ground state.", "The magnetic order is undecided, since the lowest states are too close to rank with confidence."]}, "run_times": {"this_property": ["HSE06 single point with band energies, 2 runs (70 atoms, 8 k-points, spin-polarised): 2.7 min (bands at 5 k-points) and 5.3 min (bands at 7 k-points) on 32 vCPUs."]}}